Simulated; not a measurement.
{"formula": "ZnSc2O4", "space_group": "Fd-3m", "property": "point defect", "of": {"defect": "F on O's site"}, "method": {"name": "HSE06 supercell at one k-point, with the atoms held where r²SCAN left them after a search in PBEsol, and corrected for its size", "program": "VASP 6.6.1, with our DFT code for the band gap and the permittivities, and pydefect 0.10.1 for the correction", "known_error": "Twenty donors' levels were 0.13 eV from measured ones on average, but the eight deeper than 0.1 eV were 0.3 off and the worst 1.2."}, "notes": ["Charges from +1 to −1 were calculated, in a supercell of 84 atoms whose images lie 10.7 Å apart. There, at one mean-value k-point, away from Γ, VASP relaxed ten defect structures with PBEsol, and then, with r²SCAN, the best at each charge that the defect held. A relaxation stops, often at its first step in the second functional, once it is predicted to gain under 4 meV more in the first or 8 meV in the second, and that gain is counted. One that runs out of steps may have up to 50 meV left. The size correction (after Kumagai and Oba) uses a static permittivity of 15.5.", "Only the nearest neighbours are listed, so longer bonds may be left out.", "The remaining notes are on the crystal's structure and ground state.", "The gap in r²SCAN is typically 20 to 30% too narrow, by our tests."], "caution": "Some of these results are doubtful; see the notes after them.", "values": {"host_band_gap_eV": 4.88, "stable_charges": [1, 0], "transition_levels": [{"charges": "+1/0", "above_valence_band_eV": 4.85, "below_conduction_band_eV": 0.03, "kind": "shallow donor"}]}, "structure": {"origin_choice": 2, "cell": {"a": 8.727}, "sites": [["Zn", "8a", 0.125, 0.125, 0.125], ["Sc", "16d", 0.5, 0.5, 0.5], ["O", "32e", 0.2587, 0.2587, 0.2587]], "relaxed_in": "r²SCAN", "starting_structure": "a calculated one from the Open Quantum Materials Database"}, "ground_state": {"method": "r²SCAN", "program": "our DFT code", "energy_above_hull_meV_per_atom": 41, "magnetic_order": "none"}, "notes_on_the_results": {"notes": ["VASP then ran HSE06 on two of the defect's structures and on the perfect cell, with the atoms held. Those are the states that were stable in r²SCAN or might become so, and the hybrid hasn't tested any other charge. The valence-band top is the perfect cell's highest level, moved by r²SCAN's step from its k-point to the true top, and the gap of 4.9 eV is HSE06's by our DFT code.", "As the Fermi level rises through the gap, the defect's charge goes from +1 to 0. (+1/0) is shallow: no deeper state of its electron was found, and a hydrogen-like model with a calculated band mass of 0.47 free-electron masses binds it by roughly 0.027 eV. No negative state was found to be stable in the gap.", "Counting from the valence-band top, the study from r²SCAN's energies, in the same gap, has (+1/0) shallow, about 0.027 eV from the conduction-band bottom by a hydrogen-like model.", "At a charge of +1, it has 3 Sc at 2.21 Å and 1 Zn at 2.45 Å, where O had 1 Zn at 2.02 Å and 3 Sc at 2.11 Å.", "In HSE06 some of the charge is in a band at a charge of 0, so that state is left out.", "At a charge of −1 the extra electrons spread widely from each of the search's usual starting structures that settled in PBEsol, whose conduction band lies too low. So four distorted starting structures were relaxed again at a k-point where that band lies 0.48 eV higher. None gave a settled structure with those electrons localised in the gap. A DX centre isn't ruled out.", "These further numbers aren't settled. A state at a charge of 0 isn't counted, since some of the charge is in a band. If it is counted, then by HSE06's own states, at +1 and 0, (+1/0) lies 0.25 eV inside the conduction band. The energy of so spread an electron depends on the cell. At its one k-point, the perfect crystal's lowest empty level lies 0.50 eV above the conduction-band bottom, and the electron gains up to 0.13 eV by exchange with itself.", "A shallow level's depth isn't the hybrid's own, since the model takes its mass and permittivity from the study in r²SCAN. HSE06 often makes so wide a gap too narrow, by a few tenths of an eV or, in the widest, by over 2 eV, so levels may lie further from one edge or both than is given, and one just inside the true gap may be missed."]}, "run_times": {"this_property": ["Our DFT code, r²SCAN single point (14 atoms, 4×4×4 k-mesh): 3 s on 4 vCPUs (AMD EPYC 9R45).", "Our DFT code, HSE06 single point (14 atoms, 3×3×3 k-mesh): 9 s on 16 vCPUs (AMD EPYC).", "Our DFT code, r²SCAN single point with band energies (14 atoms, 5×5×5 k-mesh, bands at 4 k-points): 6 s on 4 vCPUs (Intel Xeon Platinum 8375C).", "Our DFT code, r²SCAN DFPT Γ-point phonons, permittivity and Born charges with their ground state (14 atoms, 4×4×4 k-mesh, further k-points of its own for the field's response): 87 s on 4 vCPUs (Intel Xeon Platinum 8375C).", "pydefect, finite-size charge corrections, 10 runs: 2 to 3 s each on 4 vCPUs (AMD EPYC), summing to 25 s.", "Its runs, timed or not, include those on the perfect crystal, and the semilocal search for the defect's structures."]}}